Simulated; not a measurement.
{"formula": "CuWO4", "space_group": "P2/c", "property": "surface energy and band edges", "of": {"face": "(1 1 0)", "termination": "O, with O at 1.12 Å beneath it as cut"}, "method": {"name": "r²SCAN on a slab, with HSE06 for the band edges that are marked so", "program": "dft", "known_error": "Magnets with a gap are untested, and on ten faces of other crystals ionisation energies were on average 0.8 eV too low in r²SCAN and 0.4 eV off in HSE06, and up to 1.7 and 1.1 too low."}, "notes": ["The slab was started in the crystal's magnetic order, and no other was tried at the face.", "The band edges are the crystal's own, and leave out the face's states in the gap.", "The moments are sizes, for each element's outermost atoms, however deep those lie. Each is within a sphere whose radius is about 0.4 of its atom's shortest bond, so a change in that bond at the face changes the value by that alone.", "The cut isn't flat, but goes round some atoms.", "The cut breaks 16.4 Cu–O (1.96 to 2.37 Å) bonds per nm², for the two new faces together.", "The slab's atoms weren't shaken in DFT, so any distortion that orders the orbitals at the face may have been missed. In our tests with a U on six faces whose ions have a choice of orbitals, shaking lowered two surface energies, by 12 and 23%.", "The slab is bare and stoichiometric. A learned potential (PET-OMat) chose its cut and starting positions, from which r²SCAN relaxed it, with its middle held. A reconstruction may have been missed.", "The values leave out spin–orbit coupling.", "The remaining notes are on the crystal's structure and ground state.", "r²SCAN can choose the wrong magnetic order, or give one to a crystal that really has none."], "caution": "The crystal's structure or ground state is in some doubt; see the notes after the results.", "structure": {"cell": {"a": 4.684, "b": 5.508, "c": 5.075, "beta": 95.3}, "sites": [["Cu", "2e", 0, 0.1641, 0.25], ["W", "2f", 0.5, 0.6853, 0.25], ["O", "4g", 0.2495, 0.1089, 0.8691], ["O", "4g", 0.2804, 0.3924, 0.4205]], "relaxed_in": "r²SCAN", "starting_structure": "a calculated one from the Materials Project", "slab": {"atoms": 120, "thickness_A": 17.8, "surface_cell": {"a": 5.07, "b": 14.46, "gamma": 86.6}}}, "values": {"surface_energy_J_per_m2": 0.65, "ionisation_energy_eV": 7.73, "electron_affinity_eV": 6.76, "ionisation_energy_hse06_eV": 9.14, "electron_affinity_hse06_eV": 5.75, "gap_at_face_eV": 0.71, "empty_surface_states_below_conduction_bottom_eV": 0.26, "tensile_surface_stress_averaged_over_directions_N_per_m": 3.0, "outer_atoms_move_out_from_slab_middle_A": {"O": -0.05}, "moment_within_spheres_of_topmost_atoms_μB": {"Cu": 0.65}, "their_moment_within_spheres_in_the_crystal_μB": {"Cu": 0.68}}, "ground_state": {"method": "r²SCAN", "program": "dft", "energy_above_hull_meV_per_atom": 16, "magnetic_order": "antiferromagnetic"}, "notes_on_the_results": {"notes": ["The remaining notes are on the crystal's structure and ground state.", "Another structure of this formula, a measured one (COD 2101692) in space group P-1, lies 11 meV per atom below the crystal.", "Without a U, the gap in r²SCAN of a compound with moments on an open d shell can be several times too narrow."]}, "run_times": {"this_property": ["The learned potential PET-OMat, first guess at the structure, which DFT may not use (24 atoms): 9 s on 4 vCPUs (AMD EPYC).", "The learned potential PET-OMat, screening and relaxations of candidate slabs, 4 runs: from 2.7 min (at most 96 atoms, 1 face) to 10 min (at most 200 atoms, 5 faces) on 16 vCPUs (AMD EPYC), summing to 23 min.", "r²SCAN relaxation in a fixed cell, 6 runs (10 k-points, spin-polarised, cell with vacuum): from 87 s (72 atoms, 6 steps) to 3.7 min (120 atoms, 6 steps) on 16 vCPUs (AMD EPYC), summing to 14 min.", "r²SCAN single point, 12 runs (spin-polarised): from 18 s (24 atoms, 120 k-points) to 3.0 min (120 atoms, 12 k-points, cell with vacuum) on 16 vCPUs, summing to 17 min.", "r²SCAN single point with band energies, 4 runs (spin-polarised): from 12 s (24 atoms, 72 k-points, bands at 1 k-point) to 5.6 min (120 atoms, 12 k-points, bands at 22 k-points, cell with vacuum) on 16 vCPUs (AMD EPYC), summing to 16 min.", "r²SCAN single point with band energies (24 atoms, 30 k-points, bands at 1 k-point, spin-polarised): 17 s on 4 vCPUs (AMD EPYC).", "HSE06 single point with band energies (24 atoms, 30 k-points, bands at 3 k-points, spin-polarised): 48 s on 16 vCPUs (AMD EPYC).", "HSE06 single point, 3 runs (72 atoms, 8 k-points, spin-polarised, cell with vacuum): 80 min to 1.8 h each on 32 vCPUs (AMD EPYC), summing to 4.6 h.", "Together these used 165 vCPU-hours.", "These runs were for 3 cuts of its faces together."]}}